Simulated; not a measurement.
{"step": "CHCHCCHCHCHO* → CHCHCCHCHCO* + H*", "face": "Rh(100)", "about": "Part of a network of reactions for the thermal atomic layer deposition of Rh on itself. The slab was cut from the crystal at rev-vdW-DF2's lattice (a = 3.811 Å), and is 7.6 Å thick, with its lowest 60% of atoms held. In rev-vdW-DF2 its surface energy is 14% above that of the lowest face that was tried, (111). In rev-vdW-DF2's tests of this slab with Cl, CO and an adatom, a finer k-mesh than the energies' moved an energy of adsorption by up to 0.01 eV (0.6%), a wider cell (where the site was the same) by 0.007 eV (0.4%), and more held layers by 0.02 eV (1.1%), where the percentages are of those energies' mean size.", "method": "Plane-wave PAW DFT in our DFT code. rev-vdW-DF2 made the structures and vibrations, from starts that learned potentials proposed, and r²SCAN+rVV10, optB88-vdW and RPBE are single points on those structures. optB88-vdW is close kin to rev-vdW-DF2, so their agreement shows little, and RPBE has no dispersion, so it binds large fragments too weakly. A star marks what is adsorbed. Each fragment is alone in its cell on a clean face, where a film that grows is crowded and rough. Energies are electronic, with no zero-point energy unless they say so. The slab is Rh80, with its lowest 48 atoms held, in a cell of 1.16 nm² by 25 Å, with a dipole correction. Its k-mesh is 2×2 shifted for structures and 3×3 for energies, which are extrapolated from a Gaussian smearing of 0.2 eV. Each energy had a search for lower electronic states. rev-vdW-DF2's also tested for a magnet, and the other methods have spin only where it found one. Wavenumbers are with the slab held still, so by the reduced mass the stretch of a bond to one of its atoms is too low, by up to about half where that atom is much the lighter. Reactants and products are each at their lowest found, and apart, from runs that aren't among those timed here. Atoms count as bonded within 1.22 times the sum of their covalent radii plus 0.1 Å, and hollows of different stacking aren't told apart.", "search": "The learned potential PET-MAD began 18 scans and 40 guesses with the bonds half made, and refined the lowest, which it also tried at 24 other places. Another learned potential climbed from 32 copies of the lowest tops. DFT tried 1 of the lowest paths, and a lower one may exist. Moves between sites and conformers are taken to be faster than the step. One calculator jumped between all these structures, which is the likely cause of any warning on its trajectory's energy.", "known_errors": ["Against 15 barriers of small molecules on Ru, Rh, Ir and NiAl, derived from measurements (three are those of functionals that match molecular beams, one of them RPBE), the mean absolute error was 0.41 eV (46% of the mean size) in rev-vdW-DF2, 0.50 (55%) in r²SCAN+rVV10, 0.35 (39%) in optB88-vdW and 0.16 (18%) in RPBE. On average rev-vdW-DF2 put the 7 from the gas 0.56 eV (77%) too low, the 5 splittings on the surface 0.29 eV (31%) too low and the 3 recombinations 0.28 eV (22%) too high. In rev-vdW-DF2, 29 differences between them of over 0.2 eV (0.87 on average) were 58% off, and 86% had the right sign. So rev-vdW-DF2 missed our pass mark (0.2 eV and 25%, with differences under 50% off and 85% right in sign). RPBE met it. Trends between faces are barely tested. No measured case had a halogen, a precursor or a large ligand, or was on Mo or a silicide.", "A random 162 steps were searched again on PET-MAD alone, about three times as hard and from another seed. In rev-vdW-DF2 its top was over 0.1 eV lower (about 14% of a typical barrier) in 24, and that much higher in 11. Only 10 of the lower ones were converged saddles that lead to the products, and those were at most 0.5 eV lower.", "As a test of the program alone, VASP made r²SCAN+rVV10 single points on the same structures for 1099 steps of smaller fragments without spin. Its barriers differed from our DFT code's by a mean 0.004 eV (0.6% of their mean size), and by at most 0.03."], "outcome": "The top is a saddle that was converged on DFT's forces, with a negative curvature along its mode. DFT relaxations from its two sides gave the structures before and after it. Those could stop at 0.05 eV/Å, so either may be a shelf and no true minimum.", "top_above_the_reactants_eV": {"rev-vdW-DF2": 0.22, "r²SCAN+rVV10": 0.24, "optB88-vdW": 0.24, "RPBE": 0.17, "range": "0.07 eV, 32% of their mean size (0.02 eV without RPBE)"}, "reaction_energy_eV": {"rev-vdW-DF2": -0.43, "r²SCAN+rVV10": -0.46, "optB88-vdW": -0.42, "RPBE": -0.48, "range": "0.06 eV, 13% of their mean size (0.04 eV without RPBE)", "signs": "agree"}, "rates": {"about": "By transition-state theory, at kT/h over the highest in free energy of the top and the two sides, with no tunnelling, diffusion or count of equivalent paths. Where two fragments meet, a constant is per site, and is to be multiplied by both coverages. The adsorbate's atoms vibrate harmonically on a rigid slab, with imaginary modes and those under 50 cm⁻¹ raised to that, which understates the entropy of what is loosely bound.", "°C": [200, 300, 400], "forward": {"rev-vdW-DF2_zero_point_change_to_the_top_eV": -0.11, "rev-vdW-DF2_prefactor_over_the_top_at_300_°C_per_s": "8.2e+12", "log10_rate_constant_per_s": {"rev-vdW-DF2": [11.7, 12.0, 12.2], "r²SCAN+rVV10": [11.4, 11.7, 12.0], "optB88-vdW": [11.4, 11.8, 12.0], "RPBE": [12.2, 12.3, 12.5], "range": [0.8, 0.6, 0.5], "range_without_RPBE": [0.3, 0.3, 0.2]}}, "backward": {"rev-vdW-DF2_zero_point_change_to_the_top_eV": 0.0, "rev-vdW-DF2_prefactor_over_the_top_at_300_°C_per_s": "5.8e+12", "log10_rate_constant_per_s": {"rev-vdW-DF2": [5.9, 7.1, 8.0], "r²SCAN+rVV10": [5.3, 6.6, 7.5], "optB88-vdW": [5.7, 7.0, 7.8], "RPBE": [5.9, 7.1, 7.9], "range": [0.6, 0.5, 0.5], "range_without_RPBE": [0.6, 0.5, 0.5]}}}, "in_rev-vdW-DF2": {"apart": {"CHCHCCHCHCHO*": "C to 2 Rh (×4); C to 1 Rh (×2); H to 1 Rh; O to 2 Rh", "CHCHCCHCHCO*": "C to 2 Rh (×4); C to 1 Rh (×2); O to 2 Rh", "H*": "H to 2 Rh"}, "along_the_path": {"before": {"eV_against_the_top_on_the_structures_mesh": -0.07, "parting_C10–H11_Å": 1.2, "bonded": "C to 2 Rh (×3); C to 1 Rh (×3); H to 1 Rh; O to 2 Rh"}, "top": {"eV_against_the_top_on_the_structures_mesh": 0.0, "parting_C10–H11_Å": 1.49, "bonded": "C to 2 Rh (×4); C to 1 Rh (×2); H to 1 Rh; O to 2 Rh"}, "after": {"eV_against_the_top_on_the_structures_mesh": -0.62, "parting_C10–H11_Å": 2.78, "bonded": "C to 2 Rh (×4); C to 1 Rh (×2); H to 2 Rh; O to 2 Rh"}}, "at_the_top": {"bonds_to_the_slab_Å": {"C1–Rh(s)": [2.02, 2.08], "C3–Rh(s)": [2.48, 2.53], "C5–Rh(s)": [1.99, 2.08], "C6–Rh(s)": [2.33], "C8–Rh(s)": [2.14], "C10–Rh(s)": [2.04, 2.15], "H11–Rh(s)": [1.64], "O12–Rh(s)": [2.21, 2.25]}, "own_bonds_Å": {"C1–C3": 1.43, "C3–C5": 1.45, "C5–C6": 1.42, "C6–C8": 1.46, "C8–C10": 1.45, "C10–O12": 1.35}, "bader_charge_e": -0.88, "bader_charges_e": {"C1": -0.22, "C3": -0.06, "C5": -0.21, "C6": -0.04, "C8": -0.06, "C10": 0.44, "O12": -0.99}, "work_function_eV": {"clean": 5.37, "with_it": 4.71}, "d_band_centre_of_the_bonded_atoms_when_clean_eV": -1.69, "largest_move_of_a_slab_atom_Å": 0.16, "wavenumbers_cm-1": "679i 148 212 221 240 302 327 346 355 400 469 492 502 557 584 621 680 719 784 840 869 896 999 1048 1101 1152 1166 1236 1319 1340 1414 1813 2969 2995 3007 3038", "structure_Å": "C1 0.00 0.00 1.60; H2 -0.05 0.83 2.32; C3 -0.58 -1.25 2.01; H4 -1.26 -1.25 2.87; C5 -0.10 -2.53 1.55; C6 0.79 -3.45 2.17; H7 1.43 -3.02 2.95; C8 0.87 -4.91 2.09; H9 1.60 -5.38 2.76; C10 -0.09 -5.79 1.46; H11 -1.46 -5.27 1.72; O12 -0.05 -7.12 1.62; Rh(s) -1.42 0.18 0.10; Rh(s) 1.32 0.17 0.09; Rh(s) -1.44 -2.55 0.08; Rh(s) 1.42 -2.53 0.13; Rh(s) 1.41 -5.19 0.04; Rh(s) -1.48 -5.19 0.09; Rh(s) -1.40 -7.90 0.06; Rh(s) 1.36 -7.89 0.05"}}, "run_times": ["a search for a fragment's poses with the learned potential PET-MAD (92 atoms): 1,359 s on 16 vCPUs (Intel Xeon).", "a search for a step's saddles with the learned potential PET-MAD (92 atoms): 747 s on 16 vCPUs (AMD EPYC).", "rev-vdW-DF2 search for a saddle and its ends in our DFT code, with the learned potential PET-MAD choosing the steps (92 atoms): 604 s on 16 vCPUs (Intel Xeon).", "rev-vdW-DF2 relaxation of a slab in our DFT code (80 atoms): 67 s on 16 vCPUs (Intel Xeon).", "rev-vdW-DF2 single point on a slab in our DFT code, with a search for lower electronic states, 3 runs (80 to 92 atoms): 36 to 509 s each on 16 vCPUs (AMD EPYC).", "r²SCAN+rVV10 single point on a slab in our DFT code, with a search for lower electronic states, 2 runs (80 to 92 atoms): 157 to 397 s each on 16 vCPUs (AMD EPYC, Intel Xeon).", "optB88-vdW single point on a slab in our DFT code, with a search for lower electronic states, 2 runs (80 to 92 atoms): 129 to 238 s each on 16 vCPUs (Intel Xeon).", "RPBE single point on a slab in our DFT code, with a search for lower electronic states, 2 runs (80 to 92 atoms): 53 to 153 s each on 16 vCPUs (AMD EPYC, Intel Xeon).", "searches for saddles and their ends with a learned potential, and not DFT (92 atoms): 16 s on one shared H100.", "rev-vdW-DF2 force constants of an adsorbate by finite differences in our DFT code, 2 runs (92 atoms): 1,373 to 1,660 s each on 16 vCPUs (Intel Xeon)."]}